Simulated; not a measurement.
{"material": "amorphous Hf₈₁Al₁₉ oxide", "family": "amorphous high-κ oxides", "design": {"base": "Hf", "second": "Al", "second_percent": 19, "third": null, "third_percent": 0, "fourth": null, "fourth_percent": 0, "nitrogen": 0}, "nominal_atomic_percent": {"Al": 6.54, "Hf": 27.88, "O": 65.58}, "method": "One cell of this glass, which learned potentials quenched from the melt and DFT then relaxed. One cell's values scatter about the glass's. Springs kept the hot anions from pairing. So fast a quench leaves more disorder than a real glass has, and the composition may really crystallise or unmix. VASP then calculated the cells in r²SCAN+rVV10 at one k-point, without spin. A cell counts as relaxed if no force is over 0.15 eV/Å. A learned potential proposes how the ions follow a strain or a field, and directions in which it slides are pinned. That can leave one cell's modulus a fifth too high. The moduli are Voigt's averages, an upper bound. Neighbours are counted within 1.32 times the cation's usual distance to its three nearest anions, and their means are over the cations. The mean bond length averages each kind of bond's median. The formation energy is from the elements' crystals and molecules, whose runs had their own cutoff and k-meshes, with no correction. The electrons' responses are plain r²SCAN's. The spectrum is of independent electrons on a finer mesh, with the empty bands raised by HSE06's shift. Tauc's line is fitted where α is 30,000 to 200,000 per cm, and no gap is given where it ends well below the cells' lowest transitions. The index is at 633 nm, from ε∞ in a finite field, with that spectrum's dispersion.", "check_against_measurements": {"summary": "Against measurements on dense films and bulk glasses of oxides and oxynitrides, this method's mean error, and its root-mean-square error in a change, were: density 1% low and 5% (45 cases); Young's modulus 18% low and 21% (29 cases); index 1% high and 3% (34 cases); dielectric constant κ 3% low and 37% (76 cases); Tauc gap 13% low and 23% (31 cases, and 1 with no value). Over amorphous materials of all sorts, they were 1% high and 2% for 50 bond lengths, and 1% high and 13% for 53 coordination numbers. No formation energy or thermal conductivity was compared.", "properties": {"density": {"bar": "met", "least_change_taken_as_resolved": "12%"}, "Young's modulus": {"bar": "missed, with an error in a change of 21% (23% among films), against a bar of 11% and 64% for predicting no change", "least_change_taken_as_resolved": "26%"}, "refractive index": {"bar": "missed, with an error in a change of 4.1% among films, against a bar of 3.5% and 19% for predicting no change", "least_change_taken_as_resolved": "7%"}, "dielectric constant κ": {"bar": "missed, with an error in a change of 37% (45% among films), against a bar of 15% and 90% for predicting no change", "least_change_taken_as_resolved": "57%"}, "Tauc gap": {"bar": "missed, with an error in a change of 23%, against a bar of 9% and 39% for predicting no change", "least_change_taken_as_resolved": "26%"}, "mean bond length": {"bar": "missed, with an error in a change of 2.7% among films, against a bar of 2% and 22% for predicting no change", "least_change_taken_as_resolved": "4%"}, "mean coordination number": {"bar": "missed, with an error in a change of 13% (15% among films), against a bar of 10% and 69% for predicting no change", "least_change_taken_as_resolved": "17%"}}}, "atoms_in_the_cell": {"Al": 6, "Hf": 27, "O": 63}, "density_g_per_cm3": 8.565, "youngs_modulus_gpa": 154.804, "mean_coordination": 6.091, "mean_bond_length_angstrom": 2.078, "formation_energy_ev_per_atom": -3.635, "static_dielectric_constant": 15.523, "refractive_index": 2.03, "tauc_gap_ev": 5.5, "bulk_modulus_gpa": 134.851, "shear_modulus_gpa": 59.145, "electronic_dielectric_constant": 4.01, "hse06_gap_between_levels_at_gamma_ev": 5.329, "failures": [], "structure_from_the_learned_potential": {"cubic_cell_side_angstrom": 10.539, "positions_angstrom": {"Al": [[2.074, 2.518, 1.174], [3.781, 4.238, 5.475], [9.667, 6.695, 5.534], [5.028, 6.6, 0.736], [4.184, 8.656, 3.205], [2.485, 0.491, 6.926]], "Hf": [[3.859, 10.514, 0.604], [9.307, 9.752, 6.318], [4.731, 5.802, 8.398], [7.938, 3.99, 7.149], [0.813, 0.679, 3.636], [1.118, 8.55, 1.407], [1.052, 5.592, 0.565], [3.418, 5.438, 2.885], [3.098, 2.938, 8.446], [6.284, 3.695, 3.722], [7.841, 5.437, 10.013], [2.753, 8.251, 9.125], [8.846, 2.083, 4.426], [7.158, 0.744, 9.372], [3.897, 1.476, 3.906], [8.843, 5.83, 2.785], [5.284, 3.122, 0.571], [0.195, 0.517, 9.663], [6.692, 10.244, 3.556], [0.386, 4.424, 7.838], [9.136, 2.656, 1.27], [6.772, 6.994, 5.158], [2.081, 7.584, 5.951], [0.977, 4.176, 4.96], [5.948, 1.259, 6.436], [8.512, 8.351, 0.714], [6.93, 8.21, 8.325]], "O": [[1.623, 4.34, 9.406], [2.404, 1.263, 2.388], [3.291, 1.987, 10.527], [7.004, 1.711, 3.318], [3.034, 9.073, 1.791], [4.018, 1.384, 7.428], [1.539, 1.367, 8.253], [4.804, 2.746, 2.514], [6.077, 6.781, 9.835], [2.335, 0.806, 5.136], [5.005, 4.964, 1.475], [7.059, 5.571, 3.711], [5.731, 7.07, 7.08], [6.696, 4.916, 8.409], [7.604, 6.487, 1.244], [2.258, 4.207, 1.561], [4.831, 10.406, 2.571], [10.192, 0.695, 5.286], [2.493, 5.726, 4.948], [8.436, 3.703, 3.019], [8.534, 7.211, 9.299], [7.933, 8.295, 6.577], [8.241, 5.743, 6.21], [4.392, 9.229, 9.764], [3.676, 6.584, 10.078], [5.064, 0.224, 5.001], [0.576, 9.407, 3.071], [0.089, 8.265, 5.832], [0.462, 5.968, 6.665], [10.106, 9.544, 0.366], [9.468, 1.171, 2.646], [4.472, 3.996, 9.537], [1.186, 7.331, 10.05], [3.078, 6.893, 7.605], [1.929, 9.969, 10.265], [7.063, 2.211, 7.935], [9.549, 10.394, 8.134], [7.279, 3.529, 0.462], [6.4, 10.214, 7.746], [5.84, 8.441, 4.161], [10.345, 5.612, 4.18], [9.778, 4.667, 0.956], [2.782, 3.493, 4.131], [7.682, 9.363, 2.154], [1.936, 6.608, 2.076], [8.847, 1.393, 10.219], [9.181, 4.33, 8.804], [3.088, 8.404, 4.552], [10.059, 7.149, 1.557], [2.293, 9.312, 7.326], [0.504, 2.115, 0.515], [8.577, 7.413, 4.232], [9.821, 3.449, 6.28], [5.69, 1.122, 0.101], [7.318, 9.383, 9.971], [1.886, 3.539, 6.76], [4.543, 7.15, 2.329], [7.274, 3.048, 5.462], [4.896, 2.733, 5.197], [4.88, 5.157, 4.426], [4.177, 4.298, 7.174], [7.733, 0.33, 5.358], [0.266, 2.768, 3.813]]}}, "structure_relaxed_by_dft": {"cubic_cell_side_angstrom": 10.51, "positions_angstrom": {"Al": [[2.08, 2.508, 1.183], [3.754, 4.22, 5.474], [9.621, 6.684, 5.518], [5.034, 6.584, 0.746], [4.188, 8.641, 3.196], [2.454, 0.508, 6.909]], "Hf": [[3.871, 10.486, 0.587], [9.274, 9.731, 6.314], [4.704, 5.791, 8.389], [7.903, 3.974, 7.132], [0.795, 0.674, 3.628], [1.127, 8.525, 1.423], [1.059, 5.581, 0.557], [3.411, 5.425, 2.884], [3.098, 2.937, 8.431], [6.261, 3.688, 3.704], [7.83, 5.41, 9.987], [2.742, 8.244, 9.102], [8.826, 2.093, 4.44], [7.162, 0.73, 9.338], [3.884, 1.465, 3.889], [8.814, 5.823, 2.778], [5.273, 3.107, 0.571], [0.189, 0.527, 9.658], [6.696, 10.222, 3.541], [0.388, 4.374, 7.792], [9.118, 2.648, 1.298], [6.716, 6.952, 5.132], [2.065, 7.572, 5.931], [0.977, 4.168, 4.922], [5.919, 1.25, 6.422], [8.501, 8.321, 0.691], [6.9, 8.186, 8.293]], "O": [[1.624, 4.323, 9.36], [2.395, 1.24, 2.382], [3.295, 1.989, 10.502], [6.976, 1.719, 3.296], [3.045, 9.044, 1.778], [3.998, 1.366, 7.416], [1.509, 1.393, 8.232], [4.777, 2.746, 2.507], [6.061, 6.759, 9.8], [2.328, 0.82, 5.126], [5.011, 4.947, 1.478], [7.021, 5.565, 3.661], [5.707, 7.03, 7.05], [6.674, 4.897, 8.389], [7.576, 6.476, 1.228], [2.27, 4.197, 1.545], [4.834, 10.386, 2.553], [10.181, 0.7, 5.299], [2.487, 5.72, 4.93], [8.415, 3.696, 3.032], [8.52, 7.181, 9.259], [7.908, 8.268, 6.548], [8.202, 5.717, 6.178], [4.409, 9.19, 9.722], [3.66, 6.569, 10.073], [5.061, 0.217, 4.977], [0.563, 9.362, 3.085], [0.076, 8.239, 5.826], [0.457, 5.925, 6.627], [10.096, 9.529, 0.378], [9.42, 1.139, 2.672], [4.468, 3.993, 9.52], [1.181, 7.321, 10.027], [3.068, 6.882, 7.581], [1.946, 9.957, 10.231], [7.04, 2.204, 7.912], [9.477, 10.384, 8.139], [7.264, 3.52, 0.477], [6.384, 10.181, 7.713], [5.825, 8.429, 4.148], [10.308, 5.601, 4.17], [9.75, 4.65, 0.951], [2.782, 3.506, 4.089], [7.656, 9.319, 2.132], [1.936, 6.594, 2.078], [8.827, 1.4, 10.215], [9.162, 4.304, 8.768], [3.082, 8.391, 4.537], [10.041, 7.119, 1.548], [2.258, 9.3, 7.308], [0.509, 2.105, 0.539], [8.539, 7.393, 4.214], [9.788, 3.413, 6.236], [5.688, 1.112, 0.093], [7.3, 9.348, 9.938], [1.904, 3.517, 6.704], [4.545, 7.128, 2.334], [7.232, 3.044, 5.449], [4.856, 2.722, 5.194], [4.884, 5.161, 4.467], [4.161, 4.284, 7.169], [7.723, 0.334, 5.337], [0.267, 2.764, 3.754]]}}, "run_times": ["melt and quench on the learned potential PET-MAD-S 1.6, 6 runs (96 to 104 atoms): 3,238 to 9,272 s each on 4 vCPUs (AMD EPYC, Intel Xeon).", "r²SCAN+rVV10 relaxation in VASP, 6 runs (96 to 104 atoms): 256 to 427 s each on 16 vCPUs (AMD EPYC, Intel Xeon).", "r²SCAN response to a field in VASP, 4 runs (96 to 104 atoms): 739 to 1,444 s each on 16 vCPUs (AMD EPYC, Intel Xeon).", "r²SCAN+rVV10 force constants in VASP, 4 runs (96 to 104 atoms): 453 to 1,129 s each on 16 vCPUs (AMD EPYC, Intel Xeon).", "r²SCAN+rVV10 elastic constants in VASP, 6 runs (96 to 104 atoms): 698 to 1,282 s each on 16 vCPUs (AMD EPYC, Intel Xeon).", "HSE06 levels in VASP, 4 runs (96 to 104 atoms): 159 to 341 s each on 16 vCPUs (AMD EPYC, Intel Xeon).", "r²SCAN optical spectrum in VASP, 4 runs (96 to 104 atoms): 460 to 995 s each on 16 vCPUs (AMD EPYC, Intel Xeon)."]}